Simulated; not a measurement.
{"material": "ZrO2 with Si on 6.25% of the cation sites, as a (111) film at -1% biaxial strain", "series": ["Fluorite oxides with 2 Si on cation sites, in a cell of 32 formula units, as a (111) film at -1% strain: the host changes", "ZrO2 with 2 Si on cation sites, in a cell of 32 formula units, as a (111) film: the strain changes", "ZrO2 with 2 X on cation sites, in a cell of 32 formula units, as a (111) film at -1% strain: the element X changes"], "method": "Plane-wave PAW DFT in our DFT code, with static nuclei, in a neutral periodic cell of 32 formula units, Zr30Si2O64. Structures were searched with the learned potential PET-MAD, which also proposed the steps, and relaxed on r²SCAN+rVV10's forces at the k-point (¼, ¼, ¼). Values in r²SCAN, PBEsol and LDA are each relaxed again in that functional, on its own lattice, and HSE06's are single points on the r²SCAN+rVV10 structures. Energies, gaps and charges are taken on four k-points that include Γ, after a search for lower electronic states, which also tries spin in the main method, and in the others if the gap is narrow. A gap is between the last filled and the first empty level there, a defect's included. The smooth cutoff is centred at 570 eV, or 510 eV in HSE06. The film is a bulk cell with no surfaces, whose plane is held at this strain from the same composition's stress-free polar phase (positive is tensile). It can stretch and shear out of that plane. The polar phase's long axis is a, its polar and spacer layers alternate along b, and its polar axis is c. Space groups are those of the pure oxides. The starting state was tested for a plateau by relaxing its atoms further, towards 0.001 eV/Å, and then its cell if they moved, and any fall of over 0.5 meV per formula unit was kept. The reversed states and any minimum on a route weren't tested so. The cations are in one fixed quasi-random arrangement. Coordinations are Hoppe's effective ones, with their weighted bond lengths. The dopants' and vacancies' sites aren't searched again in the reversed state, so it can differ in energy. Uniform reversal is a climbing elastic band on which the rows of anions along c are held in step, as is the ions' net shift along a and b. The atoms are otherwise free. A barrier is its top over the starting state. That top wasn't tested for a second unstable direction, so a lower way may lie beside it. The polarisation is half the charge that a reversal moves along c, by Berry phases. Those phases, and the images' and the reversed state's energies, are at (¼, ¼, ¼). The steepest slope is the field along c at which the band's own path would run downhill throughout. Nothing is relaxed in a field, so it only estimates the intrinsic coercive field. Real films switch by nuclei and moving walls, at lower fields. The free path holds no atoms, and its barrier depends on the cell's size. It was searched with PET-MAD, on which its way between the saddles rests. The other methods have only the saddle that is highest in the main one.", "known_errors": ["The checks against measurements give mean differences, for r²SCAN+rVV10 unless another method is named. Our marks were set beforehand. A value's is in brackets, and changes between compositions or stresses have to be within 50% of their size, with 80% going the right way.", "The polarisation by the tetragonal route, against spontaneous ones inferred from Y-doped HfO2 films: 12% off on 3 values (mark 20%). This met our marks.", "That polarisation, against √3 times the remanent one of (111) HfO2 films with Ce, Y or Zr: 2.1 times as large on 5 values (mark 20%); the changes are 46% off; 2 of 2 go the right way. This missed our marks. A remanent value counts only the part of a film that is polar and switches.", "The steepest slope of a uniform reversal's energy against its polarisation, on the route where it's least, against the coercive fields along c of (111) HfO2 films with Ce, Y or Zr: 7.7 times as large on 5 values (mark 50%). This missed our marks. Films switch by nuclei and moving walls.", "Barriers have no measured values. Other dopants weren't checked, nor the effects of vacancies or strain.", "VASP's r²SCAN+rVV10 differs by 4% on 22 barriers (of 74 meV per formula unit on average).", "In undoped crystals, on 24 barriers (of 106 meV per formula unit on average), the differences from the RPA are 5% for r²SCAN+rVV10, 7% for r²SCAN, 5% for PBEsol, 9% for LDA and 12% for HSE06.", "The free path is searched twice, the second time harder, and the lower sound one is kept. ", "Our DFT code warns that the Berry phases' mesh is coarse, but 2×2×4 k-points changed 15 polarisations by 0.3% at most.", "Another quasi-random arrangement of the dopants changed 48 uniform barriers by 11% on average, and 37 meV per formula unit at most."], "doubts": ["Some of these results are doubtful; see the notes after them."], "starting_state": {"r²SCAN+rVV10": {"a_b_c_A": [5.276, 5.032, 5.045], "angles_deg": [89.2, 89.4, 89.4], "volume_per_cation_site_A3": 33.48, "by_element": {"Si": {"coordination": 4.9, "bond_A": 1.735, "bader_charge_e": 3.31}, "Zr": {"coordination": 6.4, "bond_A": 2.126, "bader_charge_e": 2.69}, "O": {"coordination": 3.0, "bond_A": 2.079, "bader_charge_e": -1.36}}, "mean_anion_shifts_from_fluorite_A": {"tetragonal_along_a": 0.383, "polar_along_c": 0.22, "antipolar_along_c": 0.229}, "mean_stress_in_the_plane_GPa": -3.9}, "gap_eV": {"r²SCAN+rVV10": 4.32, "HSE06": 5.45}}, "uniform_reversal": {"by the tetragonal structure": {"motion": "The threefold oxygens go back through their fluorite sites, and the same layers end polar.", "no_band_to_a_reversed_state": "In r²SCAN+rVV10 the reversed state relaxed to a structure nearer to the tetragonal phase. It ended 0.24 Å rms from the pure tetragonal phase, with 0 atoms over 0.7 Å from its sites, and 6% of the way to the antipolar phase.", "barrier_to_the_tetragonal_phase_meV_per_formula_unit": {"r²SCAN+rVV10": 6.5, "HSE06": 7.2}, "r²SCAN+rVV10": {"tetragonal_minimum": "yes", "anions'_mean_travel_against_the_cations_A": 0.22, "effective_charge_of_an_anion_over_that_travel_e": -1.96, "images": {"charge_switched_uC_per_cm2": [0.0, 10.2, 19.9, 27.6, 31.7, 37.0, 41.4], "energy_meV_per_formula_unit": [0.0, 6.6, -3.2, -15.7, -16.3, -47.0, -50.1], "largest_force_left_eV_per_A": 0.05}}, "top": {"r²SCAN+rVV10": {"a_b_c_A": [5.269, 5.043, 5.057], "angles_deg": [89.0, 89.3, 89.3], "volume_per_cation_site_A3": 33.58, "by_element": {"Si": {"coordination": 4.2, "bond_A": 1.695, "bader_charge_e": 3.3}, "Zr": {"coordination": 6.3, "bond_A": 2.123, "bader_charge_e": 2.69}, "O": {"coordination": 2.9, "bond_A": 2.073, "bader_charge_e": -1.36}}, "mean_anion_shifts_from_fluorite_A": {"tetragonal_along_a": 0.356, "polar_along_c": 0.161, "antipolar_along_c": 0.147}, "mean_stress_in_the_plane_GPa": -3.1}, "gap_eV": {"r²SCAN+rVV10": 4.53, "HSE06": 5.67}}}, "with the layers changing roles": {"motion": "The spacer layers turn polar as the polar ones turn into spacers. Halfway is the Pbcn structure, or the tetragonal one where the antipolar shift vanishes.", "barrier_meV_per_formula_unit": {"r²SCAN+rVV10": 10.1, "r²SCAN": 9.9, "PBEsol": 12.4, "LDA": 9.6, "HSE06": 11.8}, "polarisation_uC_per_cm2": {"r²SCAN+rVV10": 40.7, "r²SCAN": 38.1, "PBEsol": 42.4, "LDA": 44.6}, "steepest_slope_as_a_field_there_and_back_MV_per_cm": {"r²SCAN+rVV10": [9.3, 12.9], "r²SCAN": [8.1, 24.5], "PBEsol": [6.6, 10.5], "LDA": [8.6, 8.1]}, "reversed_state's_energy_meV_per_formula_unit": {"r²SCAN+rVV10": -0.1, "r²SCAN": 2.5, "PBEsol": -3.0, "LDA": 0.0}, "antipolar_shift_near_halfway_A": {"r²SCAN+rVV10": 0.01, "r²SCAN": 0.02, "PBEsol": 0.01, "LDA": 0.01}, "r²SCAN+rVV10": {"note": "A structure on the way lies below both polar states, so they're only metastable against it.", "polarisation_normal_to_the_film_uC_per_cm2": 24.1, "anions'_mean_travel_against_the_cations_A": 0.436, "effective_charge_of_an_anion_over_that_travel_e": -1.95, "images": {"charge_switched_uC_per_cm2": [0.0, 8.1, 16.6, 27.3, 35.5, 41.2, 40.5, 42.4, 49.9, 57.3, 66.5, 74.6, 81.4], "energy_meV_per_formula_unit": [0.0, 5.4, 10.2, -0.4, -15.4, -20.3, -19.8, -20.3, -16.1, -2.9, 6.9, 3.7, -0.1], "largest_force_left_eV_per_A": 0.07}}, "top": {"r²SCAN+rVV10": {"a_b_c_A": [5.271, 5.049, 5.056], "angles_deg": [88.9, 89.3, 89.2], "volume_per_cation_site_A3": 33.64, "by_element": {"Si": {"coordination": 4.2, "bond_A": 1.703, "bader_charge_e": 3.3}, "Zr": {"coordination": 6.2, "bond_A": 2.123, "bader_charge_e": 2.69}, "O": {"coordination": 2.9, "bond_A": 2.074, "bader_charge_e": -1.36}}, "mean_anion_shifts_from_fluorite_A": {"tetragonal_along_a": 0.35, "polar_along_c": 0.127, "antipolar_along_c": 0.126}, "mean_stress_in_the_plane_GPa": -2.4}, "gap_eV": {"r²SCAN+rVV10": 4.61, "HSE06": 5.75}}}, "across the cation planes": {"motion": "The threefold oxygens go on through a plane of cations, by the Pbcm structure. That moves charge the opposite way to the other two routes.", "barrier_meV_per_formula_unit": {"r²SCAN+rVV10": 147.6, "r²SCAN": 162.2, "PBEsol": 146.2, "LDA": 136.2, "HSE06": 179.4}, "polarisation_uC_per_cm2": {"r²SCAN+rVV10": 79.2, "r²SCAN": 81.2, "PBEsol": 78.4, "LDA": 78.6}, "steepest_slope_as_a_field_there_and_back_MV_per_cm": {"r²SCAN+rVV10": [29.0, 17.3], "r²SCAN": [30.3, 18.4], "PBEsol": [24.6, 15.3], "LDA": [20.2, 15.0]}, "reversed_state's_energy_meV_per_formula_unit": {"r²SCAN+rVV10": -4.5, "r²SCAN": -0.9, "PBEsol": -5.9, "LDA": -3.9}, "r²SCAN+rVV10": {"polarisation_normal_to_the_film_uC_per_cm2": 46.9, "anions'_mean_travel_against_the_cations_A": 0.819, "effective_charge_of_an_anion_over_that_travel_e": -2.02, "images": {"charge_switched_uC_per_cm2": [0.0, 10.4, 23.7, 38.9, 58.8, 80.2, 101.2, 120.4, 136.7, 148.9, 158.5], "energy_meV_per_formula_unit": [0.0, 10.6, 70.9, 105.5, 132.2, 147.5, 130.7, 89.9, 33.7, 4.0, -4.5], "largest_force_left_eV_per_A": 0.05}}, "top": {"r²SCAN+rVV10": {"a_b_c_A": [5.287, 4.997, 5.008], "angles_deg": [90.0, 89.6, 89.6], "volume_per_cation_site_A3": 33.07, "by_element": {"Si": {"coordination": 4.4, "bond_A": 1.71, "bader_charge_e": 3.28}, "Zr": {"coordination": 6.2, "bond_A": 2.129, "bader_charge_e": 2.67}, "O": {"coordination": 2.8, "bond_A": 2.064, "bader_charge_e": -1.36}}, "mean_anion_shifts_from_fluorite_A": {"tetragonal_along_a": 0.372, "polar_along_c": 0.631, "antipolar_along_c": 0.596}, "mean_stress_in_the_plane_GPa": 0.4}, "gap_eV": {"r²SCAN+rVV10": 4.29, "HSE06": 5.36}}}}, "easiest_uniform_route": {"r²SCAN+rVV10": "with the layers changing roles", "r²SCAN": "with the layers changing roles", "PBEsol": "with the layers changing roles", "LDA": "with the layers changing roles", "HSE06": "with the layers changing roles"}, "lowest_free_path_found": {"search": "PET-MAD relaxed 8 paths, towards 2 reversed states. The one that was kept, by its r²SCAN+rVV10 top, began as the route with the layers changing roles, taken as a moving front. It has 2 high summits in PET-MAD, of which r²SCAN+rVV10 refined 1.", "barrier_meV_per_formula_unit": {"r²SCAN+rVV10": 2.8, "r²SCAN": 2.8, "LDA": 0.9, "HSE06": 2.8}, "PET-MAD": {"deepest_well_on_the_way_under_both_polar_states_meV_per_formula_unit": 47}, "r²SCAN+rVV10": {"barrier_eV_per_cell": 0.09, "barrier_over_the_lowest_uniform_one": 0.28, "rows_of_oxygen_at_the_top": {"under a fifth of the way": 15, "on their way": 1, "over four fifths of the way": 0}}, "top": {"r²SCAN+rVV10": {"a_b_c_A": [5.286, 5.034, 5.049], "angles_deg": [89.1, 89.2, 89.2], "volume_per_cation_site_A3": 33.58, "by_element": {"Si": {"coordination": 4.4, "bond_A": 1.715, "bader_charge_e": 3.3}, "Zr": {"coordination": 6.4, "bond_A": 2.125, "bader_charge_e": 2.69}, "O": {"coordination": 3.0, "bond_A": 2.077, "bader_charge_e": -1.36}}, "mean_anion_shifts_from_fluorite_A": {"tetragonal_along_a": 0.38, "polar_along_c": 0.196, "antipolar_along_c": 0.21}, "mean_stress_in_the_plane_GPa": -3.2}, "gap_eV": {"r²SCAN+rVV10": 4.41, "HSE06": 5.54}}}, "changes": {"from": "ZrO2 with Si on 6.25% of the cation sites, as a (111) film at 0% biaxial strain", "the barrier to uniform reversal with the layers changing roles, in meV per formula unit": {"r²SCAN+rVV10": -3.9, "r²SCAN": -7.2, "PBEsol": -1.2, "LDA": -1.6, "HSE06": -3.4, "methods_agree_on_the_sign": "too close to tell"}, "the barrier to uniform reversal across the cation planes, in meV per formula unit": {"r²SCAN+rVV10": -24.7, "r²SCAN": -22.0, "PBEsol": -26.8, "LDA": -29.1, "HSE06": -22.6, "methods_agree_on_the_sign": "yes"}, "the barrier on the lowest free path found, in meV per formula unit": {"r²SCAN+rVV10": -1.7, "LDA": -4.9, "HSE06": -2.6, "methods_agree_on_the_sign": "too close to tell among these, but there is no value in r²SCAN and PBEsol", "note": "The other case's record lists a doubt on this."}, "the polarisation that reverses across the cation planes, in μC/cm²": {"r²SCAN+rVV10": -0.4, "r²SCAN": 0.2, "PBEsol": -0.3, "LDA": 0.2, "methods_agree_on_the_sign": "too close to tell"}}, "r²SCAN+rVV10_structure_at_the_top_with_the_layers_changing_roles": {"cell_A": [[10.542, 0.102, 0.092], [0.036, 10.098, 0.092], [0.036, 0.102, 10.112]], "fractional_positions": {"Si": "0.0453 0.9524 0.9729; 0.2318 0.5096 0.2727", "Zr": "0.0078 0.0076 0.5078; 0.9852 0.2338 0.2444; 0.9854 0.2393 0.7646; 0.0086 0.4978 0.0133; 0.0045 0.5008 0.5030; 0.9911 0.7611 0.2614; 0.9912 0.7421 0.7517; 0.2436 0.0129 0.2534; 0.2461 0.0048 0.7564; 0.2578 0.2748 0.0379; 0.2568 0.2481 0.5065; 0.2315 0.5027 0.7534; 0.2696 0.7345 0.0097; 0.2547 0.7412 0.4920; 0.4925 0.0064 0.0070; 0.5043 0.0024 0.5037; 0.4974 0.2565 0.2603; 0.4799 0.2481 0.7595; 0.5159 0.5102 0.0018; 0.5100 0.4980 0.5070; 0.4995 0.7506 0.2542; 0.4835 0.7420 0.7446; 0.7388 0.0123 0.2484; 0.7338 0.0093 0.7577; 0.7566 0.2484 0.0095; 0.7608 0.2439 0.5079; 0.7498 0.5090 0.2585; 0.7440 0.5080 0.7576; 0.7630 0.7553 0.0078; 0.7542 0.7523 0.5107", "O": "0.1472 0.1422 0.1403; 0.1074 0.1391 0.3889; 0.1436 0.1394 0.6429; 0.0713 0.0923 0.8930; 0.0928 0.3838 0.1594; 0.1831 0.4072 0.4013; 0.0812 0.3915 0.6580; 0.1592 0.3790 0.9037; 0.1792 0.6119 0.1440; 0.1036 0.6269 0.3723; 0.1390 0.6369 0.6271; 0.1058 0.6286 0.8856; 0.0758 0.8977 0.1249; 0.1532 0.8806 0.3810; 0.0853 0.8920 0.6536; 0.1671 0.8740 0.8989; 0.3938 0.1404 0.1371; 0.3534 0.1101 0.3871; 0.3916 0.1139 0.6368; 0.3328 0.1249 0.8913; 0.3296 0.4015 0.1816; 0.4261 0.3432 0.4244; 0.3300 0.3599 0.6583; 0.4152 0.3619 0.9183; 0.4232 0.6500 0.1085; 0.3412 0.6035 0.3555; 0.3876 0.6162 0.6172; 0.3562 0.6126 0.8726; 0.3360 0.8813 0.1379; 0.4089 0.8531 0.4016; 0.3311 0.8596 0.6425; 0.4127 0.8666 0.8896; 0.6367 0.1431 0.1322; 0.6058 0.1336 0.3818; 0.6382 0.1357 0.6300; 0.5876 0.1350 0.8830; 0.5891 0.4001 0.1597; 0.6699 0.3906 0.4064; 0.5821 0.3943 0.6649; 0.6676 0.3999 0.9102; 0.6601 0.6377 0.1324; 0.6020 0.6318 0.3812; 0.6411 0.6317 0.6295; 0.6071 0.6452 0.8779; 0.5822 0.9019 0.1582; 0.6599 0.8907 0.4045; 0.5848 0.8885 0.6542; 0.6676 0.9031 0.9172; 0.8827 0.1152 0.1276; 0.8560 0.1141 0.3812; 0.8933 0.1138 0.6305; 0.8299 0.1413 0.8634; 0.8435 0.3672 0.1525; 0.9221 0.3559 0.4040; 0.8338 0.3574 0.6571; 0.9152 0.3653 0.9066; 0.9137 0.6215 0.1389; 0.8539 0.6207 0.3879; 0.8939 0.6132 0.6355; 0.8567 0.6249 0.8846; 0.8278 0.8514 0.1713; 0.9140 0.8601 0.4162; 0.8316 0.8549 0.6667; 0.9261 0.8722 0.9126"}}, "notes_on_the_results": {"doubts": ["In r²SCAN+rVV10 the band with the layers changing roles passes through a structure 20 meV per formula unit below both polar states. The barrier that is given counts from the start, and the climb out of that structure is larger.", "In PET-MAD the free path passes through a structure 47 meV per formula unit below both polar states. The barrier that is given counts from the start, and the climb out of that structure is larger.", "The structure found as the free path's top lies no higher than an end of its path in PBEsol (-2.0 meV per formula unit), so it's no top there, and isn't given as a barrier."]}, "run_times": ["tighter r²SCAN+rVV10 relaxations of the phases in our DFT code, 6 runs (96 atoms): 38 to 234 s each on 8 vCPUs (AMD EPYC, Intel Xeon).", "one route's r²SCAN+rVV10 relaxations and elastic bands in our DFT code, with starts and steps from PET-MAD, 3 runs (96 atoms): 1,242 to 1,753 s each on 8 vCPUs (Intel Xeon).", "a search for paths with PET-MAD, and its r²SCAN+rVV10 saddles in our DFT code, 2 runs (96 atoms): 628 to 1,323 s each on 16 vCPUs (AMD EPYC, Intel Xeon).", "r²SCAN+rVV10 single points in our DFT code, with a search for lower electronic states and Bader charges (96 atoms): 2,033 s on 8 vCPUs (Intel Xeon).", "the phases, bands and saddle relaxed again in r²SCAN, in our DFT code, with steps from PET-MAD (96 atoms): 2,390 s on 8 vCPUs (Intel Xeon).", "tighter r²SCAN relaxations of the phases in our DFT code (96 atoms): 276 s on 8 vCPUs (AMD EPYC).", "r²SCAN single points in our DFT code, with a search for lower electronic states (96 atoms): 823 s on 8 vCPUs (Intel Xeon).", "the phases, bands and saddle relaxed again in PBEsol, in our DFT code, with steps from PET-MAD (96 atoms): 2,686 s on 8 vCPUs (Intel Xeon).", "tighter PBEsol relaxations of the phases in our DFT code (96 atoms): 301 s on 8 vCPUs (Intel Xeon).", "PBEsol single points in our DFT code, with a search for lower electronic states (96 atoms): 429 s on 8 vCPUs (Intel Xeon).", "the phases, bands and saddle relaxed again in LDA, in our DFT code, with steps from PET-MAD (96 atoms): 1,862 s on 8 vCPUs (Intel Xeon).", "tighter LDA relaxations of the phases in our DFT code (96 atoms): 123 s on 8 vCPUs (Intel Xeon).", "LDA single points in our DFT code, with a search for lower electronic states (96 atoms): 116 s on 8 vCPUs (Intel Xeon).", "HSE06 single points in our DFT code, with a search for lower electronic states (96 atoms): 59 s on one H100.", "r²SCAN+rVV10 single points in our DFT code, with a search for lower electronic states and Berry phases (96 atoms): 2,570 s on 8 vCPUs (Intel Xeon).", "r²SCAN single points in our DFT code, with a search for lower electronic states and Berry phases (96 atoms): 2,971 s on 8 vCPUs (Intel Xeon).", "PBEsol single points in our DFT code, with a search for lower electronic states and Berry phases (96 atoms): 331 s on 8 vCPUs (Intel Xeon).", "LDA single points in our DFT code, with a search for lower electronic states and Berry phases (96 atoms): 361 s on 8 vCPUs (Intel Xeon)."]}